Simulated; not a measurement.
{"material": "amorphous Zr₀.₈Sc₀.₂O₁.₉ on GaN", "family": "amorphous insulators on GaN and silicon carbide", "design": {"channel": "GaN", "host": "Zr", "guest": "Sc", "share": 0.2, "nitrogen": 0}, "what": "one periodic stack of amorphous Zr₀.₈Sc₀.₂O₁.₉ and GaN(0001), with two interfaces", "formula": "Ga120Sc8Zr32H18N120O85", "method": "Quenched from the melt with the learned potential PET-MAD, and partly relaxed in r²SCAN with the channel's inner planes held. The barriers use this stack's line-up, HSE06 edges for the channel, and dielectric-dependent PBE0 edges for the vibrating glass. The channel is two mirrored halves, whose backs are capped with hydrogen and face each other across a gap.", "check_against_measurements": {"summary": "Barriers for holes were compared with 18 photoemission values from three groups, mostly of simple oxides on GaN. A change of insulator within one group's values was 0.63 eV off, against 1.03 eV for predicting no change, but among the metal oxides alone it was hardly better than predicting no change. Barriers for electrons failed the same check (1.6 eV off, no better than no change), and oxynitrides, the interface's own dipole and the other properties are unchecked.", "properties": {"barrier for holes": {"bar": "missed, with an error in a change of 0.63 eV, where 0.5 was allowed and predicting no change gives 1.03", "least_change_taken_as_resolved": "0.65 eV"}}, "failed": {"barrier for electrons": "an error in a change of 1.63 eV, against a bar of 0.50 and 1.60 for predicting no change"}}, "known_limit": "Against 12 measured cases on GaN and SiC, ten of this method's conduction edges were within about 0.8 eV, as often high as low. MgO's was about 3 eV too low, and that of an oxide of Al and Ti 1.5 eV too high. So a change in the barrier for electrons between insulators was no better than predicting none.", "caveats": ["By our own rule, a cell is partly crystallised if its cations' strongest Bragg peak is over half a perfect crystal's. Glassy ones have 0.15 to 0.4 of it, and some lie between.", "The hybrid's gaps of these glasses can miss those of real films by about 2 eV either way. Silica's is 9.9 eV against a measured 8.9 (Afanas'ev and Stesmans, 2000), and MgO's barriers on GaN are 2.3 eV for holes and 0.1 for electrons, against a measured 1.2 and 2.8 (Supardan and colleagues, 2019)."], "against_photoemission": "This very pair wasn't compared. In the check's ZrO₂ on GaN, the insulator's conduction edge over the channel's valence edge is 0.32 eV below one group's measured value, and the barrier for holes is 0.75 eV above one group's measured value. This design may miss by another amount.", "quench_ps": 13.8, "partly_crystallised": false, "strongest_bragg_peak_of_the_cations": 0.498, "barriers_ev": {"electrons": 1.244, "holes": 1.328}, "r2scan_gap_at_one_k_point_ev": 2.429, "largest_force_left_ev_angstrom": 0.086, "structure_from_learned_potential": {"lattice_angstrom": [[9.567, 5.524, 0.0], [-9.567, 5.524, 0.0], [0.0, 0.0, 46.882]], "sites_fractional": [["Ga", 0.9971, 0.4997, 0.5991], ["Ga", 0.1631, 0.833, 0.5993], ["Ga", 0.9952, 0.0025, 0.5992], ["Ga", 0.1635, 0.3342, 0.5986], ["Ga", 0.3333, 0.6677, 0.6009], ["Ga", 0.3301, 0.1668, 0.5984], ["Ga", 0.4984, 0.4997, 0.5983], ["Ga", 0.6641, 0.836, 0.5954], ["Ga", 0.4951, 0.9981, 0.5981], ["Ga", 0.6656, 0.3299, 0.5966], ["Ga", 0.8313, 0.6667, 0.5979], ["Ga", 0.8319, 0.1651, 0.5971], ["N", 0.1669, 0.6679, 0.5861], ["N", 0.3285, 0.9999, 0.5851], ["N", 0.1642, 0.1672, 0.5853], ["N", 0.3316, 0.5011, 0.5857], ["N", 0.4941, 0.8317, 0.5844], ["N", 0.4973, 0.3322, 0.5847], ["N", 0.6638, 0.6651, 0.5844], ["N", 0.8339, 0.002, 0.5831], ["N", 0.664, 0.1625, 0.5839], ["N", 0.8304, 0.4998, 0.5845], ["N", 0.9986, 0.836, 0.5852], ["N", 0.9978, 0.3347, 0.5846], ["Ga", 0.1673, 0.667, 0.544], ["Ga", 0.3325, 0.9998, 0.5433], ["Ga", 0.1661, 0.1666, 0.5434], ["Ga", 0.3331, 0.5006, 0.5437], ["Ga", 0.4983, 0.8327, 0.543], ["Ga", 0.4994, 0.3331, 0.543], ["Ga", 0.6664, 0.6659, 0.5429], ["Ga", 0.8343, 0.0007, 0.5423], ["Ga", 0.6664, 0.1656, 0.5427], ["Ga", 0.8334, 0.5002, 0.543], ["Ga", 0.0003, 0.8342, 0.5435], ["Ga", 0.9999, 0.3339, 0.5432], ["N", 0.0, 0.5, 0.5294], ["N", 0.1667, 0.8333, 0.5294], ["N", 0.0, 0.0, 0.5294], ["N", 0.1667, 0.3333, 0.5294], ["N", 0.3333, 0.6667, 0.5294], ["N", 0.3333, 0.1667, 0.5294], ["N", 0.5, 0.5, 0.5294], ["N", 0.6667, 0.8333, 0.5294], ["N", 0.5, 0.0, 0.5294], ["N", 0.6667, 0.3333, 0.5294], ["N", 0.8333, 0.6667, 0.5294], ["N", 0.8333, 0.1667, 0.5294], ["Ga", 0.0, 0.5, 0.4877], ["Ga", 0.1667, 0.8333, 0.4877], ["Ga", 0.0, 0.0, 0.4877], ["Ga", 0.1667, 0.3333, 0.4877], ["Ga", 0.3333, 0.6667, 0.4877], ["Ga", 0.3333, 0.1667, 0.4877], ["Ga", 0.5, 0.5, 0.4877], ["Ga", 0.6667, 0.8333, 0.4877], ["Ga", 0.5, 0.0, 0.4877], ["Ga", 0.6667, 0.3333, 0.4877], ["Ga", 0.8333, 0.6667, 0.4877], ["Ga", 0.8333, 0.1667, 0.4877], ["N", 0.1667, 0.6667, 0.474], ["N", 0.3333, 1.0, 0.474], ["N", 0.1667, 0.1667, 0.474], ["N", 0.3333, 0.5, 0.474], ["N", 0.5, 0.8333, 0.474], ["N", 0.5, 0.3333, 0.474], ["N", 0.6667, 0.6667, 0.474], ["N", 0.8333, 1.0, 0.474], ["N", 0.6667, 0.1667, 0.474], ["N", 0.8333, 0.5, 0.474], ["N", 0.0, 0.8333, 0.474], ["N", 1.0, 0.3333, 0.474], ["Ga", 0.1667, 0.6667, 0.4323], ["Ga", 0.3333, 1.0, 0.4323], ["Ga", 0.1667, 0.1667, 0.4323], ["Ga", 0.3333, 0.5, 0.4323], ["Ga", 0.5, 0.8333, 0.4323], ["Ga", 0.5, 0.3333, 0.4323], ["Ga", 0.6667, 0.6667, 0.4323], ["Ga", 0.8333, 1.0, 0.4323], ["Ga", 0.6667, 0.1667, 0.4323], ["Ga", 0.8333, 0.5, 0.4323], ["Ga", 0.0, 0.8333, 0.4323], ["Ga", 1.0, 0.3333, 0.4323], ["N", 0.0, 0.5, 0.4186], ["N", 0.1667, 0.8333, 0.4186], ["N", 0.0, 0.0, 0.4186], ["N", 0.1667, 0.3333, 0.4186], ["N", 0.3333, 0.6667, 0.4186], ["N", 0.3333, 0.1667, 0.4186], ["N", 0.5, 0.5, 0.4186], ["N", 0.6667, 0.8333, 0.4186], ["N", 0.5, 0.0, 0.4186], ["N", 0.6667, 0.3333, 0.4186], ["N", 0.8333, 0.6667, 0.4186], ["N", 0.8333, 0.1667, 0.4186], ["Ga", 0.0, 0.5, 0.3769], ["Ga", 0.1667, 0.8333, 0.3769], ["Ga", 0.0, 0.0, 0.3769], ["Ga", 0.1667, 0.3333, 0.3769], ["Ga", 0.3333, 0.6667, 0.3769], ["Ga", 0.3333, 0.1667, 0.3769], ["Ga", 0.5, 0.5, 0.3769], ["Ga", 0.6667, 0.8333, 0.3769], ["Ga", 0.5, 0.0, 0.3769], ["Ga", 0.6667, 0.3333, 0.3769], ["Ga", 0.8333, 0.6667, 0.3769], ["Ga", 0.8333, 0.1667, 0.3769], ["N", 0.1667, 0.6667, 0.3632], ["N", 0.3333, 1.0, 0.3632], ["N", 0.1667, 0.1667, 0.3632], ["N", 0.3333, 0.5, 0.3632], ["N", 0.5, 0.8333, 0.3632], ["N", 0.5, 0.3333, 0.3632], ["N", 0.6667, 0.6667, 0.3632], ["N", 0.8333, 1.0, 0.3632], ["N", 0.6667, 0.1667, 0.3632], ["N", 0.8333, 0.5, 0.3632], ["N", 0.0, 0.8333, 0.3632], ["N", 1.0, 0.3333, 0.3632], ["H", 0.3333, 1.0, 0.3415], ["H", 0.1667, 0.1667, 0.3415], ["H", 0.3333, 0.5, 0.3415], ["H", 0.5, 0.8333, 0.3415], ["H", 0.6667, 0.6667, 0.3415], ["H", 0.6667, 0.1667, 0.3415], ["H", 0.8333, 0.5, 0.3415], ["H", 0.0, 0.8333, 0.3415], ["H", 1.0, 0.3333, 0.3415], ["Ga", 0.0019, 0.4993, 0.0008], ["Ga", 0.1732, 0.8339, 0.0001], ["Ga", 0.0005, 0.9968, 0.9981], ["Ga", 0.168, 0.3277, 0.9995], ["Ga", 0.335, 0.6605, 0.0007], ["Ga", 0.3337, 0.1615, 0.9994], ["Ga", 0.5012, 0.4964, 0.9998], ["Ga", 0.6666, 0.8276, 0.0018], ["Ga", 0.5038, 0.9962, 0.0011], ["Ga", 0.6677, 0.3286, 0.0009], ["Ga", 0.8337, 0.6626, 0.9988], ["Ga", 0.833, 0.1639, 0.0009], ["N", 0.1687, 0.6648, 0.0138], ["N", 0.3368, 0.9989, 0.0143], ["N", 0.1665, 0.1613, 0.013], ["N", 0.333, 0.4932, 0.014], ["N", 0.4998, 0.8274, 0.0142], ["N", 0.4996, 0.3286, 0.013], ["N", 0.6685, 0.6614, 0.0141], ["N", 0.8354, 0.9972, 0.0137], ["N", 0.6688, 0.164, 0.0146], ["N", 0.8352, 0.4984, 0.0139], ["N", 0.002, 0.8308, 0.0119], ["N", 0.0025, 0.332, 0.0132], ["Ga", 0.167, 0.6667, 0.0554], ["Ga", 0.3338, 0.0002, 0.0555], ["Ga", 0.1666, 0.1658, 0.0549], ["Ga", 0.3333, 0.4989, 0.0554], ["Ga", 0.4998, 0.8325, 0.0557], ["Ga", 0.4996, 0.3326, 0.055], ["Ga", 0.667, 0.6655, 0.0555], ["Ga", 0.8343, 0.9999, 0.0553], ["Ga", 0.6671, 0.1665, 0.0558], ["Ga", 0.8337, 0.5003, 0.0553], ["Ga", 0.0001, 0.8331, 0.0545], ["Ga", 0.0007, 0.3334, 0.0552], ["N", 0.0, 0.5, 0.0691], ["N", 0.1667, 0.8333, 0.0691], ["N", 0.0, 0.0, 0.0691], ["N", 0.1667, 0.3333, 0.0691], ["N", 0.3333, 0.6667, 0.0691], ["N", 0.3333, 0.1667, 0.0691], ["N", 0.5, 0.5, 0.0691], ["N", 0.6667, 0.8333, 0.0691], ["N", 0.5, 0.0, 0.0691], ["N", 0.6667, 0.3333, 0.0691], ["N", 0.8333, 0.6667, 0.0691], ["N", 0.8333, 0.1667, 0.0691], ["Ga", 0.0, 0.5, 0.1108], ["Ga", 0.1667, 0.8333, 0.1108], ["Ga", 0.0, 0.0, 0.1108], ["Ga", 0.1667, 0.3333, 0.1108], ["Ga", 0.3333, 0.6667, 0.1108], ["Ga", 0.3333, 0.1667, 0.1108], ["Ga", 0.5, 0.5, 0.1108], ["Ga", 0.6667, 0.8333, 0.1108], ["Ga", 0.5, 0.0, 0.1108], ["Ga", 0.6667, 0.3333, 0.1108], ["Ga", 0.8333, 0.6667, 0.1108], ["Ga", 0.8333, 0.1667, 0.1108], ["N", 0.1667, 0.6667, 0.1245], ["N", 0.3333, 1.0, 0.1245], ["N", 0.1667, 0.1667, 0.1245], ["N", 0.3333, 0.5, 0.1245], ["N", 0.5, 0.8333, 0.1245], ["N", 0.5, 0.3333, 0.1245], ["N", 0.6667, 0.6667, 0.1245], ["N", 0.8333, 1.0, 0.1245], ["N", 0.6667, 0.1667, 0.1245], ["N", 0.8333, 0.5, 0.1245], ["N", 0.0, 0.8333, 0.1245], ["N", 1.0, 0.3333, 0.1245], ["Ga", 0.1667, 0.6667, 0.1662], ["Ga", 0.3333, 1.0, 0.1662], ["Ga", 0.1667, 0.1667, 0.1662], ["Ga", 0.3333, 0.5, 0.1662], ["Ga", 0.5, 0.8333, 0.1662], ["Ga", 0.5, 0.3333, 0.1662], ["Ga", 0.6667, 0.6667, 0.1662], ["Ga", 0.8333, 1.0, 0.1662], ["Ga", 0.6667, 0.1667, 0.1662], ["Ga", 0.8333, 0.5, 0.1662], ["Ga", 0.0, 0.8333, 0.1662], ["Ga", 1.0, 0.3333, 0.1662], ["N", 0.0, 0.5, 0.1798], ["N", 0.1667, 0.8333, 0.1798], ["N", 0.0, 0.0, 0.1798], ["N", 0.1667, 0.3333, 0.1798], ["N", 0.3333, 0.6667, 0.1798], ["N", 0.3333, 0.1667, 0.1798], ["N", 0.5, 0.5, 0.1798], ["N", 0.6667, 0.8333, 0.1798], ["N", 0.5, 0.0, 0.1798], ["N", 0.6667, 0.3333, 0.1798], ["N", 0.8333, 0.6667, 0.1798], ["N", 0.8333, 0.1667, 0.1798], ["Ga", 0.0, 0.5, 0.2216], ["Ga", 0.1667, 0.8333, 0.2216], ["Ga", 0.0, 0.0, 0.2216], ["Ga", 0.1667, 0.3333, 0.2216], ["Ga", 0.3333, 0.6667, 0.2216], ["Ga", 0.3333, 0.1667, 0.2216], ["Ga", 0.5, 0.5, 0.2216], ["Ga", 0.6667, 0.8333, 0.2216], ["Ga", 0.5, 0.0, 0.2216], ["Ga", 0.6667, 0.3333, 0.2216], ["Ga", 0.8333, 0.6667, 0.2216], ["Ga", 0.8333, 0.1667, 0.2216], ["N", 0.1667, 0.6667, 0.2352], ["N", 0.3333, 1.0, 0.2352], ["N", 0.1667, 0.1667, 0.2352], ["N", 0.3333, 0.5, 0.2352], ["N", 0.5, 0.8333, 0.2352], ["N", 0.5, 0.3333, 0.2352], ["N", 0.6667, 0.6667, 0.2352], ["N", 0.8333, 1.0, 0.2352], ["N", 0.6667, 0.1667, 0.2352], ["N", 0.8333, 0.5, 0.2352], ["N", 0.0, 0.8333, 0.2352], ["N", 1.0, 0.3333, 0.2352], ["H", 0.3333, 1.0, 0.257], ["H", 0.1667, 0.1667, 0.257], ["H", 0.3333, 0.5, 0.257], ["H", 0.5, 0.8333, 0.257], ["H", 0.6667, 0.6667, 0.257], ["H", 0.6667, 0.1667, 0.257], ["H", 0.8333, 0.5, 0.257], ["H", 0.0, 0.8333, 0.257], ["H", 1.0, 0.3333, 0.257], ["O", 0.7388, 0.825, 0.9097], ["Zr", 0.3952, 0.0278, 0.9362], ["Zr", 0.6581, 0.1351, 0.6617], ["O", 0.8647, 0.1705, 0.7967], ["Sc", 0.0032, 0.322, 0.9383], ["O", 0.8798, 0.3628, 0.9099], ["O", 0.4109, 0.3844, 0.6903], ["O", 0.2028, 0.6949, 0.753], ["O", 0.2972, 0.9861, 0.6862], ["O", 0.9852, 0.5134, 0.6374], ["O", 0.5465, 0.8041, 0.8549], ["O", 0.4262, 0.2047, 0.8024], ["O", 0.3723, 0.5079, 0.8339], ["Zr", 0.2237, 0.8621, 0.8769], ["Sc", 0.5391, 0.116, 0.829], ["O", 0.2387, 0.1782, 0.8547], ["Zr", 0.3855, 0.5491, 0.6684], ["O", 0.6825, 0.8241, 0.9628], ["Zr", 0.8775, 0.3229, 0.8227], ["Zr", 0.7485, 0.5293, 0.8297], ["O", 0.5416, 0.3617, 0.8519], ["Zr", 0.815, 0.4749, 0.9372], ["O", 0.6891, 0.3353, 0.9622], ["O", 0.8473, 0.1628, 0.9614], ["O", 0.8082, 0.9594, 0.6911], ["O", 0.8197, 0.5188, 0.6888], ["O", 0.206, 0.6556, 0.8601], ["Zr", 0.5716, 0.693, 0.8243], ["O", 0.5603, 0.0051, 0.7978], ["O", 0.9693, 0.4442, 0.7321], ["Sc", 0.3912, 0.8455, 0.7752], ["Sc", 0.0505, 0.2579, 0.7738], ["Zr", 0.2404, 0.5974, 0.8207], ["O", 0.8194, 0.6411, 0.959], ["O", 0.348, 0.6703, 0.6411], ["O", 0.0055, 0.5058, 0.9599], ["O", 0.6426, 0.2968, 0.6353], ["O", 0.6033, 0.5234, 0.7968], ["O", 0.7184, 0.8205, 0.7936], ["Zr", 0.0341, 0.5022, 0.8815], ["Zr", 0.7818, 0.3592, 0.7143], ["Zr", 0.9772, 0.6411, 0.6645], ["O", 0.7351, 0.8013, 0.7361], ["O", 0.9841, 0.1536, 0.9123], ["O", 0.5145, 0.0023, 0.9626], ["Zr", 0.9415, 0.955, 0.7227], ["Zr", 0.8545, 0.1345, 0.8762], ["Sc", 0.3421, 0.8471, 0.6684], ["O", 0.2152, 0.756, 0.807], ["O", 0.1633, 0.49, 0.9145], ["O", 0.326, 0.17, 0.6394], ["O", 0.6846, 0.8566, 0.6332], ["O", 0.6006, 0.6866, 0.6803], ["O", 0.2204, 0.9927, 0.9092], ["O", 0.1258, 0.114, 0.7438], ["O", 0.3168, 0.1341, 0.9597], ["Zr", 0.5005, 0.3177, 0.6599], ["Zr", 0.549, 0.8167, 0.8961], ["O", 0.483, 0.6255, 0.9112], ["O", 0.1659, 0.3147, 0.9593], ["Zr", 0.1945, 0.6795, 0.9379], ["O", 0.5504, 0.9559, 0.6863], ["O", 0.1835, 0.4106, 0.6907], ["O", 0.9997, 0.3254, 0.8582], ["O", 0.5531, 0.8904, 0.7479], ["Zr", 0.1657, 0.5602, 0.721], ["O", 0.7046, 0.6606, 0.8473], ["Zr", 0.2517, 0.2956, 0.7191], ["Zr", 0.2533, 0.1066, 0.774], ["Zr", 0.0905, 0.771, 0.7778], ["Zr", 0.0668, 0.0143, 0.8378], ["O", 0.8966, 0.4951, 0.8484], ["O", 0.1947, 0.3986, 0.746], ["O", 0.8317, 0.1636, 0.6368], ["O", 0.661, 0.2385, 0.7478], ["O", 0.1025, 0.1351, 0.6908], ["O", 0.8439, 0.6867, 0.6374], ["Zr", 0.3613, 0.3215, 0.8281], ["Zr", 0.7908, 0.8164, 0.6595], ["O", 0.1587, 0.8386, 0.6398], ["O", 0.989, 0.0136, 0.6394], ["O", 0.7257, 0.1685, 0.8487], ["O", 0.3271, 0.3125, 0.9125], ["O", 0.0648, 0.8596, 0.8571], ["O", 0.8865, 0.08, 0.7484], ["Zr", 0.8189, 0.9893, 0.9385], ["O", 0.518, 0.1828, 0.9089], ["O", 0.8891, 0.6498, 0.7964], ["O", 0.5926, 0.2428, 0.6874], ["O", 0.7103, 0.5033, 0.7451], ["O", 0.3854, 0.6744, 0.7028], ["O", 0.4845, 0.9954, 0.6372], ["O", 0.2831, 0.95, 0.7649], ["O", 0.1494, 0.6763, 0.6882], ["Zr", 0.0009, 0.2194, 0.665], ["O", 0.6746, 0.4981, 0.9115], ["O", 0.3614, 0.8351, 0.9111], ["O", 0.3959, 0.2794, 0.7489], ["O", 0.7074, 0.3371, 0.8071], ["O", 0.4909, 0.481, 0.6382], ["O", 0.9781, 0.8479, 0.6856], ["Sc", 0.6591, 0.6554, 0.9362], ["O", 0.9641, 0.8083, 0.7486], ["Zr", 0.764, 0.6802, 0.7657], ["Zr", 0.5018, 0.3358, 0.8952], ["Sc", 0.3339, 0.4777, 0.9363], ["O", 0.0752, 0.4327, 0.802], ["O", 0.0929, 0.9468, 0.7988], ["Zr", 0.587, 0.3348, 0.7694], ["O", 0.417, 0.6994, 0.7974], ["O", 0.1486, 0.3323, 0.6377], ["O", 0.3845, 0.99, 0.854], ["O", 0.1828, 0.2235, 0.8004], ["O", 0.2095, 0.8361, 0.9612], ["O", 0.845, 0.2461, 0.6877], ["O", 0.4985, 0.5079, 0.9608], ["Sc", 0.1698, 0.1277, 0.9314], ["Zr", 0.5931, 0.8284, 0.7089], ["O", 0.9015, 0.0227, 0.8514], ["Zr", 0.7195, 0.9891, 0.7754], ["Zr", 0.1588, 0.0002, 0.6645], ["O", 0.9965, 0.0028, 0.9578], ["O", 0.0548, 0.6645, 0.9063], ["O", 0.3167, 0.6302, 0.9616], ["O", 0.6959, 0.0243, 0.9052]]}, "structure_after_r2scan": {"lattice_angstrom": [[9.567, 5.524, 0.0], [-9.567, 5.524, 0.0], [0.0, 0.0, 46.882]], "sites_fractional": [["Ga", 0.9977, 0.5011, 0.5995], ["Ga", 0.1636, 0.8346, 0.5994], ["Ga", 0.9957, 0.0026, 0.5988], ["Ga", 0.1643, 0.3355, 0.5986], ["Ga", 0.3339, 0.6687, 0.6009], ["Ga", 0.3301, 0.1678, 0.5982], ["Ga", 0.4989, 0.5006, 0.5984], ["Ga", 0.6649, 0.8375, 0.5955], ["Ga", 0.4959, 0.9998, 0.598], ["Ga", 0.6655, 0.3309, 0.5969], ["Ga", 0.8316, 0.668, 0.5983], ["Ga", 0.8331, 0.1667, 0.5975], ["N", 0.1673, 0.6691, 0.5862], ["N", 0.329, 0.001, 0.5851], ["N", 0.1645, 0.1684, 0.5851], ["N", 0.3325, 0.5024, 0.5857], ["N", 0.4947, 0.8331, 0.5844], ["N", 0.4976, 0.3332, 0.5847], ["N", 0.6645, 0.6665, 0.5847], ["N", 0.8345, 0.0037, 0.5832], ["N", 0.6652, 0.1641, 0.5842], ["N", 0.8309, 0.501, 0.5849], ["N", 0.9988, 0.8359, 0.5852], ["N", 0.9985, 0.3363, 0.5848], ["Ga", 0.1673, 0.6672, 0.544], ["Ga", 0.3325, 0.9999, 0.5433], ["Ga", 0.1662, 0.1669, 0.5434], ["Ga", 0.3332, 0.5008, 0.5437], ["Ga", 0.4983, 0.8329, 0.5431], ["Ga", 0.4994, 0.3333, 0.5431], ["Ga", 0.6665, 0.6661, 0.543], ["Ga", 0.8344, 0.0011, 0.5424], ["Ga", 0.6666, 0.1658, 0.5429], ["Ga", 0.8335, 0.5004, 0.5433], ["Ga", 0.0002, 0.834, 0.5435], ["Ga", 0.9999, 0.334, 0.5433], ["N", 0.0, 0.5, 0.5294], ["N", 0.1667, 0.8333, 0.5294], ["N", 0.0, 0.0, 0.5294], ["N", 0.1667, 0.3333, 0.5294], ["N", 0.3333, 0.6667, 0.5294], ["N", 0.3333, 0.1667, 0.5294], ["N", 0.5, 0.5, 0.5294], ["N", 0.6667, 0.8333, 0.5294], ["N", 0.5, 0.0, 0.5294], ["N", 0.6667, 0.3333, 0.5294], ["N", 0.8333, 0.6667, 0.5294], ["N", 0.8333, 0.1667, 0.5294], ["Ga", 0.0, 0.5, 0.4877], ["Ga", 0.1667, 0.8333, 0.4877], ["Ga", 0.0, 0.0, 0.4877], ["Ga", 0.1667, 0.3333, 0.4877], ["Ga", 0.3333, 0.6667, 0.4877], ["Ga", 0.3333, 0.1667, 0.4877], ["Ga", 0.5, 0.5, 0.4877], ["Ga", 0.6667, 0.8333, 0.4877], ["Ga", 0.5, 0.0, 0.4877], ["Ga", 0.6667, 0.3333, 0.4877], ["Ga", 0.8333, 0.6667, 0.4877], ["Ga", 0.8333, 0.1667, 0.4877], ["N", 0.1667, 0.6667, 0.474], ["N", 0.3333, 1.0, 0.474], ["N", 0.1667, 0.1667, 0.474], ["N", 0.3333, 0.5, 0.474], ["N", 0.5, 0.8333, 0.474], ["N", 0.5, 0.3333, 0.474], ["N", 0.6667, 0.6667, 0.474], ["N", 0.8333, 1.0, 0.474], ["N", 0.6667, 0.1667, 0.474], ["N", 0.8333, 0.5, 0.474], ["N", 0.0, 0.8333, 0.474], ["N", 1.0, 0.3333, 0.474], ["Ga", 0.1667, 0.6667, 0.4323], ["Ga", 0.3333, 1.0, 0.4323], ["Ga", 0.1667, 0.1667, 0.4323], ["Ga", 0.3333, 0.5, 0.4323], ["Ga", 0.5, 0.8333, 0.4323], ["Ga", 0.5, 0.3333, 0.4323], ["Ga", 0.6667, 0.6667, 0.4323], ["Ga", 0.8333, 1.0, 0.4323], ["Ga", 0.6667, 0.1667, 0.4323], ["Ga", 0.8333, 0.5, 0.4323], ["Ga", 0.0, 0.8333, 0.4323], ["Ga", 1.0, 0.3333, 0.4323], ["N", 0.0, 0.5, 0.4186], ["N", 0.1667, 0.8333, 0.4186], ["N", 0.0, 0.0, 0.4186], ["N", 0.1667, 0.3333, 0.4186], ["N", 0.3333, 0.6667, 0.4186], ["N", 0.3333, 0.1667, 0.4186], ["N", 0.5, 0.5, 0.4186], ["N", 0.6667, 0.8333, 0.4186], ["N", 0.5, 0.0, 0.4186], ["N", 0.6667, 0.3333, 0.4186], ["N", 0.8333, 0.6667, 0.4186], ["N", 0.8333, 0.1667, 0.4186], ["Ga", 0.0, 0.5, 0.3769], ["Ga", 0.1667, 0.8333, 0.3769], ["Ga", 0.0, 0.0, 0.3769], ["Ga", 0.1667, 0.3333, 0.3769], ["Ga", 0.3333, 0.6667, 0.3769], ["Ga", 0.3333, 0.1667, 0.3769], ["Ga", 0.5, 0.5, 0.3769], ["Ga", 0.6667, 0.8333, 0.3769], ["Ga", 0.5, 0.0, 0.3769], ["Ga", 0.6667, 0.3333, 0.3769], ["Ga", 0.8333, 0.6667, 0.3769], ["Ga", 0.8333, 0.1667, 0.3769], ["N", 0.1667, 0.6667, 0.3632], ["N", 0.3333, 1.0, 0.3632], ["N", 0.1667, 0.1667, 0.3632], ["N", 0.3333, 0.5, 0.3632], ["N", 0.5, 0.8333, 0.3632], ["N", 0.5, 0.3333, 0.3632], ["N", 0.6667, 0.6667, 0.3632], ["N", 0.8333, 1.0, 0.3632], ["N", 0.6667, 0.1667, 0.3632], ["N", 0.8333, 0.5, 0.3632], ["N", 0.0, 0.8333, 0.3632], ["N", 1.0, 0.3333, 0.3632], ["H", 0.3333, 1.0, 0.3415], ["H", 0.1667, 0.1667, 0.3415], ["H", 0.3333, 0.5, 0.3415], ["H", 0.5, 0.8333, 0.3415], ["H", 0.6667, 0.6667, 0.3415], ["H", 0.6667, 0.1667, 0.3415], ["H", 0.8333, 0.5, 0.3415], ["H", 0.0, 0.8333, 0.3415], ["H", 1.0, 0.3333, 0.3415], ["Ga", 0.0017, 0.5009, 0.0009], ["Ga", 0.1733, 0.8359, 0.0002], ["Ga", 0.001, 0.9987, 0.9982], ["Ga", 0.1686, 0.33, 0.9996], ["Ga", 0.3348, 0.6624, 0.0008], ["Ga", 0.3341, 0.1635, 0.9996], ["Ga", 0.5016, 0.4989, 0.9998], ["Ga", 0.6677, 0.83, 0.0017], ["Ga", 0.5039, 0.9982, 0.0011], ["Ga", 0.6692, 0.3309, 0.0004], ["Ga", 0.8336, 0.664, 0.9988], ["Ga", 0.8333, 0.1653, 0.0008], ["N", 0.1688, 0.6666, 0.0139], ["N", 0.3372, 0.0007, 0.0144], ["N", 0.1671, 0.1634, 0.0131], ["N", 0.3335, 0.4955, 0.014], ["N", 0.5004, 0.8292, 0.0141], ["N", 0.5009, 0.331, 0.0128], ["N", 0.669, 0.6635, 0.0141], ["N", 0.8363, 0.9993, 0.0138], ["N", 0.6693, 0.166, 0.0145], ["N", 0.8355, 0.5002, 0.0139], ["N", 0.002, 0.8323, 0.0119], ["N", 0.0029, 0.3337, 0.0132], ["Ga", 0.167, 0.6669, 0.0554], ["Ga", 0.3339, 0.0004, 0.0555], ["Ga", 0.1665, 0.1661, 0.0549], ["Ga", 0.3333, 0.4992, 0.0553], ["Ga", 0.4999, 0.8328, 0.0556], ["Ga", 0.4999, 0.333, 0.0548], ["Ga", 0.6671, 0.6658, 0.0554], ["Ga", 0.8343, 0.0002, 0.0553], ["Ga", 0.6671, 0.1668, 0.0557], ["Ga", 0.8336, 0.5005, 0.0553], ["Ga", 1.0, 0.8333, 0.0545], ["Ga", 0.0007, 0.3336, 0.0551], ["N", 0.0, 0.5, 0.0691], ["N", 0.1667, 0.8333, 0.0691], ["N", 0.0, 0.0, 0.0691], ["N", 0.1667, 0.3333, 0.0691], ["N", 0.3333, 0.6667, 0.0691], ["N", 0.3333, 0.1667, 0.0691], ["N", 0.5, 0.5, 0.0691], ["N", 0.6667, 0.8333, 0.0691], ["N", 0.5, 0.0, 0.0691], ["N", 0.6667, 0.3333, 0.0691], ["N", 0.8333, 0.6667, 0.0691], ["N", 0.8333, 0.1667, 0.0691], ["Ga", 0.0, 0.5, 0.1108], ["Ga", 0.1667, 0.8333, 0.1108], ["Ga", 0.0, 0.0, 0.1108], ["Ga", 0.1667, 0.3333, 0.1108], ["Ga", 0.3333, 0.6667, 0.1108], ["Ga", 0.3333, 0.1667, 0.1108], ["Ga", 0.5, 0.5, 0.1108], ["Ga", 0.6667, 0.8333, 0.1108], ["Ga", 0.5, 0.0, 0.1108], ["Ga", 0.6667, 0.3333, 0.1108], ["Ga", 0.8333, 0.6667, 0.1108], ["Ga", 0.8333, 0.1667, 0.1108], ["N", 0.1667, 0.6667, 0.1245], ["N", 0.3333, 1.0, 0.1245], ["N", 0.1667, 0.1667, 0.1245], ["N", 0.3333, 0.5, 0.1245], ["N", 0.5, 0.8333, 0.1245], ["N", 0.5, 0.3333, 0.1245], ["N", 0.6667, 0.6667, 0.1245], ["N", 0.8333, 1.0, 0.1245], ["N", 0.6667, 0.1667, 0.1245], ["N", 0.8333, 0.5, 0.1245], ["N", 0.0, 0.8333, 0.1245], ["N", 1.0, 0.3333, 0.1245], ["Ga", 0.1667, 0.6667, 0.1662], ["Ga", 0.3333, 1.0, 0.1662], ["Ga", 0.1667, 0.1667, 0.1662], ["Ga", 0.3333, 0.5, 0.1662], ["Ga", 0.5, 0.8333, 0.1662], ["Ga", 0.5, 0.3333, 0.1662], ["Ga", 0.6667, 0.6667, 0.1662], ["Ga", 0.8333, 1.0, 0.1662], ["Ga", 0.6667, 0.1667, 0.1662], ["Ga", 0.8333, 0.5, 0.1662], ["Ga", 0.0, 0.8333, 0.1662], ["Ga", 1.0, 0.3333, 0.1662], ["N", 0.0, 0.5, 0.1798], ["N", 0.1667, 0.8333, 0.1798], ["N", 0.0, 0.0, 0.1798], ["N", 0.1667, 0.3333, 0.1798], ["N", 0.3333, 0.6667, 0.1798], ["N", 0.3333, 0.1667, 0.1798], ["N", 0.5, 0.5, 0.1798], ["N", 0.6667, 0.8333, 0.1798], ["N", 0.5, 0.0, 0.1798], ["N", 0.6667, 0.3333, 0.1798], ["N", 0.8333, 0.6667, 0.1798], ["N", 0.8333, 0.1667, 0.1798], ["Ga", 0.0, 0.5, 0.2216], ["Ga", 0.1667, 0.8333, 0.2216], ["Ga", 0.0, 0.0, 0.2216], ["Ga", 0.1667, 0.3333, 0.2216], ["Ga", 0.3333, 0.6667, 0.2216], ["Ga", 0.3333, 0.1667, 0.2216], ["Ga", 0.5, 0.5, 0.2216], ["Ga", 0.6667, 0.8333, 0.2216], ["Ga", 0.5, 0.0, 0.2216], ["Ga", 0.6667, 0.3333, 0.2216], ["Ga", 0.8333, 0.6667, 0.2216], ["Ga", 0.8333, 0.1667, 0.2216], ["N", 0.1667, 0.6667, 0.2352], ["N", 0.3333, 1.0, 0.2352], ["N", 0.1667, 0.1667, 0.2352], ["N", 0.3333, 0.5, 0.2352], ["N", 0.5, 0.8333, 0.2352], ["N", 0.5, 0.3333, 0.2352], ["N", 0.6667, 0.6667, 0.2352], ["N", 0.8333, 1.0, 0.2352], ["N", 0.6667, 0.1667, 0.2352], ["N", 0.8333, 0.5, 0.2352], ["N", 0.0, 0.8333, 0.2352], ["N", 1.0, 0.3333, 0.2352], ["H", 0.3333, 1.0, 0.257], ["H", 0.1667, 0.1667, 0.257], ["H", 0.3333, 0.5, 0.257], ["H", 0.5, 0.8333, 0.257], ["H", 0.6667, 0.6667, 0.257], ["H", 0.6667, 0.1667, 0.257], ["H", 0.8333, 0.5, 0.257], ["H", 0.0, 0.8333, 0.257], ["H", 1.0, 0.3333, 0.257], ["O", 0.7384, 0.8296, 0.9098], ["Zr", 0.395, 0.0328, 0.9364], ["Zr", 0.6597, 0.1398, 0.6619], ["O", 0.8651, 0.1849, 0.7963], ["Sc", 0.0029, 0.3259, 0.9387], ["O", 0.8782, 0.3592, 0.909], ["O", 0.4062, 0.3856, 0.6897], ["O", 0.1976, 0.7054, 0.7533], ["O", 0.2991, 0.9973, 0.6854], ["O", 0.9885, 0.5171, 0.6379], ["O", 0.5429, 0.8128, 0.8552], ["O", 0.4259, 0.2181, 0.8022], ["O", 0.3719, 0.5214, 0.8342], ["Zr", 0.2288, 0.8769, 0.876], ["Sc", 0.5413, 0.1349, 0.8285], ["O", 0.2399, 0.1939, 0.8549], ["Zr", 0.3861, 0.5528, 0.6683], ["O", 0.6858, 0.8293, 0.9629], ["Zr", 0.8793, 0.3364, 0.8226], ["Zr", 0.7471, 0.5403, 0.8302], ["O", 0.5416, 0.3708, 0.8516], ["Zr", 0.8182, 0.4824, 0.9363], ["O", 0.6955, 0.3417, 0.9618], ["O", 0.8477, 0.1652, 0.9615], ["O", 0.8053, 0.9624, 0.6911], ["O", 0.8272, 0.5266, 0.6898], ["O", 0.2032, 0.6691, 0.861], ["Zr", 0.5709, 0.7051, 0.8242], ["O", 0.5577, 0.019, 0.7976], ["O", 0.9707, 0.4424, 0.7332], ["Sc", 0.3898, 0.8583, 0.7748], ["Sc", 0.0496, 0.2714, 0.7732], ["Zr", 0.2402, 0.6101, 0.8213], ["O", 0.818, 0.6433, 0.9591], ["O", 0.3487, 0.6723, 0.641], ["O", 0.0052, 0.5074, 0.9602], ["O", 0.6413, 0.299, 0.6356], ["O", 0.6014, 0.5368, 0.7971], ["O", 0.7164, 0.8349, 0.7937], ["Zr", 0.0322, 0.5106, 0.8818], ["Zr", 0.7841, 0.3652, 0.7149], ["Zr", 0.9808, 0.6469, 0.6646], ["O", 0.7325, 0.8065, 0.7359], ["O", 0.9851, 0.16, 0.9127], ["O", 0.5129, 0.0049, 0.9627], ["Zr", 0.9388, 0.9631, 0.723], ["Zr", 0.8522, 0.1524, 0.8774], ["Sc", 0.3417, 0.8582, 0.6679], ["O", 0.214, 0.7682, 0.8077], ["O", 0.1628, 0.4971, 0.9145], ["O", 0.3237, 0.1716, 0.639], ["O", 0.6842, 0.8598, 0.6333], ["O", 0.5988, 0.691, 0.6797], ["O", 0.2216, 0.0007, 0.9092], ["O", 0.1232, 0.1265, 0.7443], ["O", 0.3176, 0.1388, 0.96], ["Zr", 0.4966, 0.3169, 0.66], ["Zr", 0.5485, 0.8245, 0.8964], ["O", 0.4824, 0.6337, 0.9116], ["O", 0.1667, 0.3199, 0.9594], ["Zr", 0.1911, 0.6834, 0.938], ["O", 0.5469, 0.9573, 0.6861], ["O", 0.1764, 0.4137, 0.6908], ["O", 0.0017, 0.3393, 0.8577], ["O", 0.5517, 0.8995, 0.7478], ["Zr", 0.1672, 0.5698, 0.7219], ["O", 0.7033, 0.6726, 0.8474], ["Zr", 0.2507, 0.3038, 0.7193], ["Zr", 0.2516, 0.1189, 0.7744], ["Zr", 0.0885, 0.7842, 0.7789], ["Zr", 0.066, 0.0298, 0.8386], ["O", 0.8951, 0.5067, 0.849], ["O", 0.2009, 0.4122, 0.7463], ["O", 0.8351, 0.171, 0.6373], ["O", 0.6601, 0.2483, 0.7484], ["O", 0.1004, 0.1416, 0.6907], ["O", 0.8437, 0.6889, 0.6379], ["Zr", 0.3609, 0.3358, 0.8279], ["Zr", 0.7912, 0.8212, 0.6595], ["O", 0.1594, 0.8432, 0.64], ["O", 0.9891, 0.0089, 0.6386], ["O", 0.7261, 0.1826, 0.8487], ["O", 0.3281, 0.3192, 0.9131], ["O", 0.0676, 0.8762, 0.8578], ["O", 0.8829, 0.0887, 0.7483], ["Zr", 0.8217, 0.9932, 0.9381], ["O", 0.5173, 0.188, 0.9092], ["O", 0.8875, 0.6623, 0.7972], ["O", 0.5945, 0.2478, 0.6876], ["O", 0.7115, 0.5152, 0.7458], ["O", 0.3851, 0.6687, 0.7046], ["O", 0.4862, 0.0012, 0.6371], ["O", 0.2809, 0.9621, 0.7655], ["O", 0.1543, 0.6849, 0.6883], ["Zr", 0.0066, 0.2369, 0.666], ["O", 0.6724, 0.5007, 0.9115], ["O", 0.3561, 0.8409, 0.9109], ["O", 0.395, 0.2895, 0.7488], ["O", 0.7077, 0.3501, 0.807], ["O", 0.4904, 0.4815, 0.6383], ["O", 0.9787, 0.8537, 0.6862], ["Sc", 0.6591, 0.6599, 0.9362], ["O", 0.9628, 0.822, 0.7498], ["Zr", 0.7617, 0.6915, 0.7664], ["Zr", 0.4997, 0.3396, 0.895], ["Sc", 0.3334, 0.4843, 0.9362], ["O", 0.0762, 0.4465, 0.8019], ["O", 0.0935, 0.9608, 0.7999], ["Zr", 0.5861, 0.3465, 0.7693], ["O", 0.4148, 0.712, 0.7975], ["O", 0.1535, 0.3376, 0.6378], ["O", 0.3856, 0.0093, 0.8536], ["O", 0.184, 0.2387, 0.8003], ["O", 0.2077, 0.8402, 0.9613], ["O", 0.8442, 0.252, 0.6882], ["O", 0.4976, 0.5142, 0.961], ["Sc", 0.1707, 0.1344, 0.9317], ["Zr", 0.5899, 0.8311, 0.7092], ["O", 0.9032, 0.0416, 0.8528], ["Zr", 0.7168, 0.0033, 0.7755], ["Zr", 0.1543, 0.0061, 0.6645], ["O", 0.9982, 0.0074, 0.958], ["O", 0.0351, 0.6557, 0.909], ["O", 0.3133, 0.6347, 0.9618], ["O", 0.6956, 0.0301, 0.9057]]}, "definitions": "The barrier for holes is the channel's valence edge less the insulator's, and that for electrons is the insulator's conduction edge less the channel's. By our own rule, the glass's valence edge passes over one filled level for every 20 anions, which in oxides usually puts it 0.2 to 0.7 eV under the highest, and with nitrogen can put it further. Its conduction edge passes over up to as many empty levels that are spread over fewer than ten atoms.", "run_times": ["r²SCAN and HSE06 on the channel's crystal (4 atoms): 11 s on 16 vCPUs (Intel Xeon).", "melt, quench and vibrations of the glass with PET-MAD, 6 runs (87 atoms): 1,671 to 1,768 s each on 4 vCPUs (AMD EPYC).", "r²SCAN relaxation of the glass in the DFT code, 6 runs (87 atoms): 64 to 250 s each on 16 vCPUs (AMD EPYC, Intel Xeon).", "levels of the glass in the DFT code, once with HSE06 and twice with dielectric-dependent PBE0, 6 runs (87 atoms): 143 to 413 s each on 16 vCPUs (AMD EPYC).", "melt and quench of the insulator on the channel with PET-MAD, 10 runs (293 atoms): 1,085 to 1,841 s each on 16 vCPUs (AMD EPYC, Intel Xeon).", "r²SCAN relaxation of the stack in the DFT code, 10 runs (383 atoms): 348 to 1,406 s each on 16 vCPUs (AMD EPYC, Intel Xeon)."]}